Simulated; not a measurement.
{"formula": "Ba2Mg5In3", "space_group": "Ibam", "property": "electric field gradients and quadrupole couplings", "method": {"name": "r²SCAN", "program": "dft", "known_error": "In our tests on 74 crystals, 83 quadrupole couplings of various elements lay typically 10% from the measured ones, and within 25% four times in five, though small ones can be far off."}, "notes": ["The gradients are for atoms at rest. Vzz is the tensor's principal value of largest size. A coupling is the size of eQVzz/h, for the isotope's tabulated quadrupole moment Q (Stone, IAEA, INDC(NDS)-0833, 2021). A site's number counts its element's sites in the structure's order.", "Spin–orbit coupling is left out, which can move the gradients at and beside In. In our tests it moved some heavy elements' by next to nothing, and Bi's in Bi₂Se₃ by over half."], "caution": "Some of these results are doubtful; see the notes after them.", "structure": {"cell": {"a": 12.47, "b": 13.838, "c": 7.01}, "sites": [["Ba", "8j", 0.2484, 0.1233, 0], ["Mg", "4a", 0, 0, 0.25], ["Mg", "8g", 0, 0.2485, 0.25], ["Mg", "8j", 0.1362, 0.383, 0], ["In", "4b", 0.5, 0, 0.25], ["In", "8j", 0.1324, 0.8711, 0]], "relaxed_in": "r²SCAN", "starting_structure": "a calculated one from the Alexandria database"}, "values": {"sites": {"Ba": {"Vzz_1e21_V_per_m2": 3.5, "asymmetry": 0.02, "isotope": "137Ba", "quadrupole_coupling_size_MHz": 20.0, "highest_NQR_line_MHz": 9.99}, "Mg1": {"Vzz_1e21_V_per_m2": -0.04, "asymmetry": 0.18, "isotope": "25Mg", "quadrupole_coupling_size_MHz": 0.195, "highest_NQR_line_MHz": 0.058}, "Mg2": {"Vzz_1e21_V_per_m2": -0.79, "asymmetry": 0.32, "isotope": "25Mg", "quadrupole_coupling_size_MHz": 3.78, "highest_NQR_line_MHz": 1.11}, "Mg3": {"Vzz_1e21_V_per_m2": -0.7, "asymmetry": 0.94, "isotope": "25Mg", "quadrupole_coupling_size_MHz": 3.38, "highest_NQR_line_MHz": 0.902}, "In1": {"Vzz_1e21_V_per_m2": -12.2, "asymmetry": 0.63, "Vzz_axis": "along a", "isotope": "115In", "quadrupole_coupling_size_MHz": 227, "highest_NQR_line_MHz": 36.6}, "In2": {"Vzz_1e21_V_per_m2": 2.26, "asymmetry": 0.18, "Vzz_axis": "at 24° to its shortest bond (to Mg)", "isotope": "115In", "quadrupole_coupling_size_MHz": 42.2, "highest_NQR_line_MHz": 7.01}}}, "ground_state": {"method": "r²SCAN", "program": "dft", "energy_above_hull_meV_per_atom": 41, "magnetic_order": "none"}, "notes_on_the_results": {"notes": ["At In2, a coarser mesh of k-points changes the gradient by 12%.", "By Löwdin's projections, In1's p orbital along the axis of Vzz holds 1.15 electrons, and the two across it 0.95 each on average; In2's p orbital along the axis of Vzz holds 1.10 electrons, and the two across it 1.09 each on average. These counts move charge from anions to cations, so they compare only between sites with like neighbours, and to about 0.03 electron. In our tests such counts followed large changes of a gradient, but not always those of about 10%.", "At Ba, Mg1, Mg2 and Mg3, a coarser mesh of k-points may change the gradient by up to a quarter, or by 0.04 × 10²¹ V/m² where it is small.", "Where the asymmetry is near 1, Vzz's sign and axis say little."]}, "run_times": {"this_property": ["r²SCAN single point with electric field gradients, 2 runs (20 atoms): 13 s (144 k-points) and 32 s (375 k-points) on 16 vCPUs (AMD EPYC).", "r²SCAN single point (20 atoms, 144 k-points): 27 s on 16 vCPUs (AMD EPYC).", "Together these used 19 vCPU-minutes."]}}